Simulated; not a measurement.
{"material": "amorphous Si₀.₈Hf₀.₂O₂ on InGaAs₂", "family": "amorphous insulators on silicon, germanium and other cubic channels", "design": {"channel": "InGaAs2", "host": "Si", "guest": "Hf", "share": 0.2, "nitrogen": 0}, "what": "one cell of amorphous Si₀.₈Hf₀.₂O₂", "formula": "Hf7O70Si28", "method": "Quenched from the melt with the learned potential PET-MAD, which also gave the vibrations, and relaxed with its cell in r²SCAN (our DFT code). The gap with vibrations is from one snapshot, so its difference from the gap at rest is noisy. A gap is at Γ. It passes over one filled level for every 20 anions, and up to as many empty ones that are spread over fewer than ten atoms. The optical permittivity is from r²SCAN in VASP.", "check_against_measurements": {"summary": "This method failed its check, against internal photoemission from one group on 12 channels and photoemission from seven groups on silicon. Between channels, a change in the insulator's conduction edge over the channel's valence edge was 0.68 eV off (root mean square), where 0.5 was allowed and predicting no change gives 0.70. A change of insulator was 0.69 eV off for electrons, against 0.64, and 0.87 for holes, against 0.92. Without silica, both were about twice as far off as predicting no change. Against internal photoemission, the conduction edges of insulators other than silica lay 0.5 eV too low on silicon, on average, and 0.5 eV too high on germanium. Barriers for holes were 0.7 eV too high on average, and Al₂O₃'s and HfO₂'s on silicon 0.9 to 2.3 eV too high. Nine of the alloy channels weren't compared, SiGe among them. The channel's gap, which the barrier for electrons subtracts, is unchecked, as are the density, the permittivity and the bonds.", "properties": {}}, "caveats": ["By our own rule, a cell is partly crystallised if its cations' strongest Bragg peak is over half a perfect crystal's. Glassy ones have 0.15 to 0.4 of it, and some lie between.", "The hybrid's gaps of these glasses can miss those of real films by about 2 eV either way. Silica's is 9.9 eV against a measured 8.9 (Afanas'ev and Stesmans, 2000)."], "quench_ps": 13.8, "partly_crystallised": false, "density_g_cm3": 3.363, "optical_permittivity_zz": 2.388, "gap_ev": {"r2scan": 6.024, "hse06": 6.934, "dielectric_dependent_pbe0": 9.42, "dielectric_dependent_pbe0_with_vibrations": 9.069}, "cations": {"Hf": {"anions_around": 5.429, "median_bond_angstrom": 2.01}, "Si": {"anions_around": 4.0, "median_bond_angstrom": 1.621}}, "largest_force_left_ev_angstrom": 0.024, "structure_from_learned_potential": {"lattice_angstrom": [[11.713, 0.0, 0.0], [0.0, 11.713, 0.0], [0.0, 0.0, 11.713]], "sites_fractional": [["O", 0.2054, 0.2353, 0.0732], ["Si", 0.1983, 0.9066, 0.8524], ["Si", 0.9829, 0.972, 0.0064], ["O", 0.6851, 0.7873, 0.6795], ["Hf", 0.4515, 0.3802, 0.2502], ["O", 0.0846, 0.5717, 0.8812], ["O", 0.5504, 0.3113, 0.1088], ["Hf", 0.6748, 0.968, 0.3366], ["O", 0.8939, 0.8702, 0.0395], ["O", 0.5598, 0.539, 0.7815], ["Si", 0.9021, 0.0921, 0.785], ["O", 0.4207, 0.3519, 0.7621], ["O", 0.8102, 0.6293, 0.2339], ["Si", 0.4318, 0.8322, 0.9805], ["O", 0.0988, 0.9315, 0.945], ["O", 0.2446, 0.6627, 0.1836], ["O", 0.1272, 0.4409, 0.0499], ["O", 0.2915, 0.5711, 0.9753], ["O", 0.8104, 0.1952, 0.7862], ["Si", 0.3426, 0.6161, 0.0973], ["O", 0.7719, 0.3275, 0.1258], ["O", 0.6032, 0.6696, 0.2662], ["Si", 0.1941, 0.5368, 0.5586], ["O", 0.1523, 0.3612, 0.2528], ["O", 0.4836, 0.937, 0.0487], ["O", 0.5024, 0.2328, 0.3947], ["O", 0.0273, 0.1333, 0.7396], ["Si", 0.2053, 0.3664, 0.3798], ["O", 0.5606, 0.0056, 0.4805], ["O", 0.8652, 0.2142, 0.2939], ["O", 0.693, 0.8124, 0.4373], ["Si", 0.6928, 0.6445, 0.1626], ["Si", 0.2856, 0.3548, 0.7357], ["Si", 0.4484, 0.9383, 0.4349], ["O", 0.0914, 0.592, 0.6299], ["O", 0.3711, 0.2059, 0.2258], ["O", 0.2785, 0.6385, 0.5113], ["O", 0.6168, 0.1266, 0.8931], ["Si", 0.4541, 0.133, 0.3138], ["O", 0.369, 0.8518, 0.505], ["Si", 0.3025, 0.1469, 0.1102], ["O", 0.7769, 0.8856, 0.2368], ["O", 0.9231, 0.7872, 0.6034], ["O", 0.7682, 0.256, 0.4875], ["O", 0.5221, 0.7942, 0.8838], ["O", 0.1091, 0.0444, 0.3408], ["Si", 0.8546, 0.1699, 0.4251], ["Hf", 0.0238, 0.7161, 0.7176], ["O", 0.2675, 0.4493, 0.6367], ["O", 0.2321, 0.2325, 0.7011], ["Si", 0.159, 0.1145, 0.6996], ["Si", 0.1854, 0.493, 0.9366], ["O", 0.9229, 0.439, 0.246], ["O", 0.8484, 0.9933, 0.7021], ["Si", 0.1106, 0.1267, 0.4525], ["Si", 0.1216, 0.7225, 0.1752], ["O", 0.187, 0.2395, 0.4323], ["Si", 0.887, 0.3127, 0.199], ["O", 0.1409, 0.4636, 0.4539], ["O", 0.6392, 0.3349, 0.8127], ["Si", 0.5463, 0.4088, 0.7422], ["Si", 0.3876, 0.7165, 0.5389], ["O", 0.9185, 0.0553, 0.918], ["O", 0.1578, 0.067, 0.568], ["O", 0.245, 0.0315, 0.1594], ["Si", 0.6717, 0.2014, 0.7934], ["Si", 0.7682, 0.8757, 0.0983], ["O", 0.2231, 0.0235, 0.7815], ["O", 0.0223, 0.0265, 0.1291], ["Hf", 0.5619, 0.085, 0.0433], ["O", 0.663, 0.5268, 0.0945], ["O", 0.6178, 0.1626, 0.6703], ["Si", 0.5844, 0.7422, 0.3792], ["Hf", 0.7887, 0.8794, 0.5929], ["O", 0.082, 0.724, 0.042], ["Hf", 0.6087, 0.2524, 0.532], ["Si", 0.9256, 0.5677, 0.1944], ["Si", 0.9968, 0.6472, 0.9635], ["O", 0.4218, 0.7237, 0.0669], ["O", 0.4049, 0.5111, 0.1597], ["O", 0.7956, 0.0402, 0.4343], ["O", 0.7045, 0.9908, 0.0632], ["Si", 0.6541, 0.3961, 0.1469], ["O", 0.1266, 0.8503, 0.2266], ["O", 0.9242, 0.5705, 0.0535], ["Si", 0.1248, 0.9883, 0.2149], ["O", 0.5139, 0.8586, 0.3342], ["O", 0.5729, 0.3955, 0.605], ["O", 0.3983, 0.1375, 0.0179], ["O", 0.032, 0.641, 0.2428], ["Hf", 0.5608, 0.7036, 0.7557], ["O", 0.3101, 0.8613, 0.9187], ["O", 0.3379, 0.3988, 0.3738], ["O", 0.6135, 0.418, 0.2806], ["O", 0.7041, 0.7524, 0.0757], ["O", 0.9795, 0.1639, 0.4798], ["O", 0.9916, 0.2734, 0.1187], ["O", 0.9292, 0.7081, 0.8606], ["Si", 0.1183, 0.327, 0.1251], ["O", 0.5634, 0.078, 0.2437], ["O", 0.2193, 0.3944, 0.8499], ["O", 0.1493, 0.8136, 0.7618], ["O", 0.4194, 0.714, 0.6709], ["O", 0.3737, 0.036, 0.3715], ["O", 0.5023, 0.6757, 0.4673]]}, "structure_after_r2scan": {"lattice_angstrom": [[11.715, -0.351, -0.255], [-0.351, 11.494, -0.023], [-0.255, -0.023, 11.586]], "sites_fractional": [["O", 0.1894, 0.2197, 0.0677], ["Si", 0.1901, 0.9067, 0.8567], ["Si", 0.983, 0.9781, 0.0039], ["O", 0.6792, 0.8158, 0.6807], ["Hf", 0.4522, 0.3858, 0.2551], ["O", 0.0733, 0.5625, 0.8789], ["O", 0.5389, 0.3032, 0.1048], ["Hf", 0.6859, 0.9715, 0.3099], ["O", 0.8748, 0.8862, 0.025], ["O", 0.6038, 0.5441, 0.7607], ["Si", 0.9149, 0.1124, 0.7826], ["O", 0.4301, 0.3817, 0.769], ["O", 0.8058, 0.6206, 0.2275], ["Si", 0.4272, 0.8325, 0.9798], ["O", 0.0931, 0.9265, 0.9492], ["O", 0.2399, 0.6552, 0.1901], ["O", 0.125, 0.4288, 0.0439], ["O", 0.2821, 0.5812, 0.9765], ["O", 0.823, 0.2115, 0.7905], ["Si", 0.3375, 0.62, 0.1033], ["O", 0.7591, 0.3209, 0.1157], ["O", 0.601, 0.6709, 0.258], ["Si", 0.1886, 0.541, 0.554], ["O", 0.1491, 0.3471, 0.25], ["O", 0.4931, 0.9458, 0.0333], ["O", 0.4994, 0.2443, 0.3963], ["O", 0.0398, 0.1627, 0.7416], ["Si", 0.2088, 0.3681, 0.3775], ["O", 0.575, 0.0284, 0.4741], ["O", 0.8438, 0.2003, 0.2879], ["O", 0.6911, 0.8165, 0.4351], ["Si", 0.6872, 0.642, 0.1566], ["Si", 0.2956, 0.3688, 0.7348], ["Si", 0.4629, 0.9454, 0.4324], ["O", 0.0857, 0.5889, 0.6231], ["O", 0.3628, 0.2106, 0.225], ["O", 0.2697, 0.6494, 0.5044], ["O", 0.6482, 0.1303, 0.9198], ["Si", 0.45, 0.1398, 0.3132], ["O", 0.3934, 0.8557, 0.5115], ["Si", 0.2947, 0.1439, 0.1066], ["O", 0.7981, 0.8683, 0.2475], ["O", 0.9119, 0.7825, 0.6074], ["O", 0.7711, 0.2411, 0.4943], ["O", 0.5062, 0.7775, 0.8865], ["O", 0.1133, 0.0417, 0.3452], ["Si", 0.8569, 0.1661, 0.4249], ["Hf", 0.0117, 0.7028, 0.7164], ["O", 0.2686, 0.46, 0.6335], ["O", 0.2545, 0.2363, 0.6997], ["Si", 0.1643, 0.1244, 0.7042], ["Si", 0.1794, 0.4909, 0.933], ["O", 0.913, 0.4272, 0.2519], ["O", 0.8635, 0.0112, 0.6935], ["Si", 0.1153, 0.13, 0.4541], ["Si", 0.1187, 0.7135, 0.1809], ["O", 0.2036, 0.2406, 0.4375], ["Si", 0.8739, 0.3018, 0.1939], ["O", 0.1381, 0.4602, 0.4465], ["O", 0.644, 0.334, 0.824], ["Si", 0.5637, 0.4093, 0.7391], ["Si", 0.3928, 0.714, 0.5326], ["O", 0.9352, 0.0726, 0.9164], ["O", 0.1504, 0.0679, 0.5742], ["O", 0.2456, 0.0231, 0.1615], ["Si", 0.6852, 0.2028, 0.8079], ["Si", 0.7695, 0.8779, 0.1095], ["O", 0.2161, 0.0292, 0.7908], ["O", 0.0233, 0.0216, 0.1343], ["Hf", 0.5562, 0.1044, 0.0538], ["O", 0.6526, 0.5245, 0.0799], ["O", 0.6235, 0.1457, 0.6903], ["Si", 0.5819, 0.7437, 0.3716], ["Hf", 0.7932, 0.8894, 0.5859], ["O", 0.072, 0.7168, 0.0466], ["Hf", 0.6125, 0.2186, 0.5384], ["Si", 0.9178, 0.5564, 0.196], ["Si", 0.9875, 0.6324, 0.963], ["O", 0.4153, 0.7371, 0.0828], ["O", 0.4031, 0.5125, 0.1569], ["O", 0.8065, 0.0289, 0.4333], ["O", 0.6977, 0.9964, 0.1249], ["Si", 0.6474, 0.3936, 0.1377], ["O", 0.126, 0.8426, 0.2358], ["O", 0.9178, 0.5506, 0.0536], ["Si", 0.1264, 0.9818, 0.2206], ["O", 0.5194, 0.8667, 0.3274], ["O", 0.5799, 0.3671, 0.6067], ["O", 0.3898, 0.1366, 0.0163], ["O", 0.0286, 0.6303, 0.2492], ["Hf", 0.5723, 0.7083, 0.7575], ["O", 0.3028, 0.8617, 0.922], ["O", 0.3397, 0.4149, 0.371], ["O", 0.6195, 0.4228, 0.2723], ["O", 0.698, 0.7551, 0.0726], ["O", 0.9885, 0.1784, 0.4669], ["O", 0.9765, 0.2647, 0.1157], ["O", 0.9179, 0.6932, 0.8597], ["Si", 0.1088, 0.3138, 0.1201], ["O", 0.5554, 0.0913, 0.2427], ["O", 0.2212, 0.3992, 0.8441], ["O", 0.1364, 0.8115, 0.7632], ["O", 0.4327, 0.6943, 0.6632], ["O", 0.3766, 0.0343, 0.3725], ["O", 0.4926, 0.6713, 0.4491]]}, "run_times": ["r²SCAN and HSE06 on the channel's crystal in our DFT code (8 atoms): 279 s on 16 vCPUs (AMD EPYC).", "melt, quench and vibrations of the glass with PET-MAD, 6 runs (105 atoms): 878 to 936 s each on 4 vCPUs (Intel Xeon).", "r²SCAN relaxation of the glass in our DFT code, 6 runs (105 atoms): 92 to 231 s each on 16 vCPUs (AMD EPYC, Intel Xeon).", "levels of the glass in our DFT code, once with HSE06 and twice with dielectric-dependent PBE0, 6 runs (105 atoms): 227 to 608 s each on 16 vCPUs (AMD EPYC, Intel Xeon).", "melt and quench of the insulator on the channel with PET-MAD, 10 runs (250 atoms): 634 to 1,808 s each on 16 vCPUs (AMD EPYC, Intel Xeon).", "r²SCAN relaxation of the stack in our DFT code, 10 runs (250 atoms): 285 to 564 s each on 16 vCPUs (AMD EPYC, Intel Xeon)."]}